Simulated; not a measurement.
{"formula": "Nb2Fe3Ir", "space_group": "P6_3/mmc", "property": "altermagnetism and spin splitting", "method": {"name": "r²SCAN", "program": "dft", "known_error": "Its classing of a given order agreed with a second analysis for all 137 antiferromagnets in our tests, so it is as sure as the calculated order and structure."}, "notes": ["The values leave out spin–orbit coupling.", "The remaining notes are on the crystal's structure and ground state.", "r²SCAN puts the magnetic metals Cr, Fe and Co too low in energy beside many of their compounds, so one that has been made can seem unstable, most of all where that element is among its competing phases.", "r²SCAN can give a metal moments that are too large, or that the real one lacks, and can choose the wrong order."], "values": {"is_altermagnet": false, "largest_spin_moment_within_a_sphere_μB": 2.71, "best_other_order_less_best_altermagnet_meV_per_magnetic_atom": -185}, "structure": {"cell": {"a": 4.918, "c": 8.184}, "sites": [["Nb", "4f", "1/3", "2/3", 0.0561], ["Fe", "6h", 0.827, 0.654, 0.25], ["Ir", "2a", 0, 0, 0]], "relaxed_in": "r²SCAN", "starting_structure": "a calculated one, made by putting other elements into a structure from the Materials Project or the Crystallography Open Database and relaxing it with the learned potential PET-OMat"}, "ground_state": {"method": "r²SCAN", "program": "dft", "energy_above_hull_meV_per_atom": 54, "magnetic_order": "antiferromagnetic"}, "notes_on_the_results": {"notes": ["In the calculated order, spins are parallel out to 4.26 Å, and opposed in all of the Fe–Fe pairs at 4.35 Å and in none at 4.92 Å. The real crystal's pattern can be another.", "It isn't an altermagnet, since an inversion takes one spin's atoms to the other's, which makes the two spins' bands the same at every k-point. Of the orders that were searched, the best altermagnet lies 185 meV per Fe higher. That compares the best order of each sort on the structure and k-points of the search's rougher runs, and so leaves out what each gains by relaxing."]}}